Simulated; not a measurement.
{"formula": "SrZrCl6", "space_group": "R-3", "property": "orbital make-up of the electronic states", "method": {"name": "r²SCAN+rVV10, with Löwdin's projections of the states", "program": "our DFT code", "known_error": "In our tests on 61 crystals, our DFT code and VASP agreed within 0.05 eV on a centre and 1 point on a share nine times in ten, but another choice of orbitals often changes a share by 10 to 60% of itself, and typically moves a centre by 0.1 eV, or by 0.3 for an early metal's d and 0.7 for a metal's p."}, "notes": ["Our DFT code projects the states on free atoms' orbitals, made orthogonal by Löwdin's method, and our own script averages over energy, so counts and shares are approximate.", "A shell's centre is the mean energy of the middle 80% of its filled states, over all its element's atoms, and its marks are the means around their 10% and 90% points. Its count includes its share of the bonds, so a formally empty shell has one too.", "Energies are from the valence-band top, and states are counted down to −17 eV. A shell may have gaps between its marks, so its centre is a mean and needn't be a level. Weight in a distant band can pull a mark far out, and the centre too.", "The shares of the highest filled and the lowest empty state are means over any states that are degenerate with them. Those within 0.3 eV can differ, since a flatter band nearby can outweigh that state.", "The rest of the states lies in shells that aren't named, such as most elements' outer s, or in no orbital, as between the atoms. Most metals' empty p shells aren't projected on, so their neighbours' counts and shares take in part of that weight.", "The empty d shell of Sr is projected on for the shares, and not for the counts.", "The d shell of Sr is wide enough to take in part of the neighbours' states, so its weight in the filled states can be too high.", "The remaining notes are on the crystal's structure and ground state.", "The gap of a halide in r²SCAN+rVV10 is typically 25 to 35% too narrow, by our tests."], "values": {"filled_shells": {"Zr 4d": {"electrons_per_atom": 2.3, "centre_eV": null, "lower_mark_eV": null, "upper_mark_eV": -1.4}, "Cl 3p": {"electrons_per_atom": 5.5, "centre_eV": -1.23, "lower_mark_eV": -2.6, "upper_mark_eV": -0.2}}, "shares_within_0.3_eV_of_the_valence_band_top_percent": {"Cl 3p": 98, "Sr 4d": 1, "the rest": 1}, "shares_within_0.3_eV_of_the_conduction_band_bottom_percent": {"Zr 4d": 78, "Cl 3p": 15, "Sr 4d": 2, "the rest": 4}, "shares_of_the_highest_filled_state_percent": {"Cl 3p": 99, "the rest": 1}, "shares_of_the_lowest_empty_state_percent": {"Zr 4d": 78, "Cl 3p": 11, "Sr 4d": 7, "the rest": 4}}, "structure": {"cell": {"a": 6.51, "c": 18.296}, "sites": [["Sr", "3a", 0, 0, 0], ["Zr", "3b", 0, 0, 0.5], ["Cl", "18f", 0.0308, 0.3257, 0.4226]], "relaxed_in": "r²SCAN+rVV10", "starting_structure": "a calculated one from the Alexandria database"}, "ground_state": {"method": "r²SCAN+rVV10", "program": "our DFT code", "energy_above_hull_meV_per_atom": 17, "magnetic_order": "none"}, "notes_on_the_results": {"notes": ["Part of Zr 4d lies far down, among the s bands, which pull its lower mark down to −11.7 eV, and can pull its centre too, which comes out at −2.99 eV, so neither is given as a value."]}, "run_times": {"this_property": ["Our DFT code, r²SCAN+rVV10 single point with density of states, 2 runs (8 atoms, 5×5×5 k-mesh, 11×11×11 k-mesh for the density of states): 24 to 38 s each on 16 vCPUs (Intel Xeon).", "Of these, the runs added for the analysis of the shells (methods run: r²SCAN+rVV10) used 6.4 vCPU-minutes.", "Of these, the runs added for the analysis of the band edges (methods run: r²SCAN+rVV10) used 10 vCPU-minutes.", "A calculation may also rest on runs that weren't added for it."]}}